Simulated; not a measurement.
{"formula": "NaLiY2F8", "space_group": "Cmcm", "property": "orbital make-up of the electronic states", "method": {"name": "r²SCAN, with Löwdin's projections of the states", "program": "our DFT code", "known_error": "In our tests on 61 crystals, our DFT code and VASP agreed within 0.05 eV on a centre and 1 point on a share nine times in ten, but another choice of orbitals often changes a share by 10 to 60% of itself, and typically moves a centre by 0.1 eV, or by 0.3 for an early metal's d and 0.7 for a metal's p."}, "notes": ["Our DFT code projects the states on free atoms' orbitals, made orthogonal by Löwdin's method, and our own script averages over energy, so counts and shares are approximate.", "A shell's centre is the mean energy of the middle 80% of its filled states, over all its element's atoms, and its marks are the means around their 10% and 90% points. Its count includes its share of the bonds, so a formally empty shell has one too.", "What a shell has below the lowest energy that is counted, as in the 2s bands of N, O and F, is left out, so its count can be short.", "Energies are from the valence-band top, and states are counted down to −12 eV. A shell may have gaps between its marks, so its centre is a mean and needn't be a level. Weight in a distant band can pull a mark far out, and the centre too.", "The shares of the highest filled and the lowest empty state are means over any states that are degenerate with them. Those within 0.3 eV can differ, since a flatter band nearby can outweigh that state.", "The d shell of Y is wide enough to take in part of the neighbours' states, so its weight in the filled states can be too high.", "The remaining notes are on the crystal's structure and ground state.", "The gap of a halide in r²SCAN is typically 25 to 35% too narrow, by our tests."], "caution": "Some of these results are doubtful; see the notes after them.", "values": {"filled_shells": {"Y 4d": {"electrons_per_atom": 0.9, "centre_eV": -2.02, "lower_mark_eV": -2.7, "upper_mark_eV": -0.9}, "F 2p": {"electrons_per_atom": 5.6, "centre_eV": -1.19, "lower_mark_eV": -2.4, "upper_mark_eV": -0.3}}, "shares_within_0.3_eV_of_the_valence_band_top_percent": {"F 2p": 99, "Y 4d": 1, "the rest": 1}, "shares_within_0.3_eV_of_the_conduction_band_bottom_percent": {"Y 4d": 7, "F 2p": 2, "the rest": 91}, "shares_of_the_highest_filled_state_percent": {"F 2p": 99, "the rest": 1}, "shares_of_the_lowest_empty_state_percent": {"Y 4d": 3, "F 2p": 1, "the rest": 96}}, "structure": {"cell": {"a": 10.447, "b": 8.275, "c": 7.017}, "sites": [["Na", "4c", 0, 0.3388, 0.25], ["Li", "4a", 0, 0, 0], ["Y", "8g", 0.1864, 0.7358, 0.25], ["F", "4c", 0, 0.6067, 0.25], ["F", "4c", 0, 0.913, 0.25], ["F", "8g", 0.2175, 0.4712, 0.25], ["F", "16h", 0.1371, 0.1996, 0.0514]], "relaxed_in": "r²SCAN", "starting_structure": "a measured one from the Crystallography Open Database"}, "ground_state": {"method": "r²SCAN", "program": "our DFT code", "energy_above_hull_meV_per_atom": 15, "magnetic_order": "none"}, "notes_on_the_results": {"notes": ["The rest of the states lies in shells that aren't named, such as most elements' outer s, or in no orbital, as between the atoms. At the conduction-band bottom it is so large that the named shells are a poor description. Most metals' empty p shells aren't projected on, so their neighbours' counts and shares take in part of that weight."]}, "run_times": {"this_property": ["Our DFT code, r²SCAN single point with density of states (24 atoms, 4×4×4 k-mesh, 648-point k-mesh for the density of states): 28 s on 16 vCPUs (AMD EPYC)."]}}